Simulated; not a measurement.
{"formula": "Ta4CoZn", "space_group": "P4/mcc", "property": "electric field gradients and quadrupole couplings", "method": {"name": "r²SCAN", "program": "dft", "known_error": "In our tests on 74 crystals, 83 quadrupole couplings of various elements lay typically 10% from the measured ones, and within 25% four times in five, though small ones can be far off."}, "notes": ["The gradients are for atoms at rest. Vzz is the tensor's principal value of largest size. A coupling is the size of eQVzz/h, for the isotope's tabulated quadrupole moment Q (Stone, IAEA, INDC(NDS)-0833, 2021).", "Spin–orbit coupling is left out, which can move the gradients at and beside Ta. In our tests it moved some heavy elements' by next to nothing, and Bi's in Bi₂Se₃ by over half.", "The remaining notes are on the crystal's structure and ground state.", "r²SCAN puts the magnetic metals Cr, Fe and Co too low in energy beside many of their compounds, so one that has been made can seem unstable, most of all where that element is among its competing phases."], "caution": "Some of these results are doubtful; see the notes after them.", "structure": {"cell": {"a": 6.211, "c": 4.977}, "sites": [["Ta", "8m", 0.1465, 0.3313, 0], ["Co", "2a", 0, 0, 0.25], ["Zn", "2c", 0.5, 0.5, 0.25]], "relaxed_in": "r²SCAN", "starting_structure": "a calculated one from the Alexandria database"}, "values": {"sites": {"Ta": {"Vzz_1e21_V_per_m2": 12.1, "asymmetry": 0.13, "isotope": "181Ta", "quadrupole_coupling_size_MHz": 926, "highest_NQR_line_MHz": 198}, "Co": {"Vzz_1e21_V_per_m2": 1.31, "asymmetry": 0.0, "Vzz_axis": "along c (towards a neighbouring Co)", "isotope": "59Co", "quadrupole_coupling_size_MHz": 13.3, "highest_NQR_line_MHz": 2.85}, "Zn": {"Vzz_1e21_V_per_m2": 2.23, "asymmetry": 0.0, "isotope": "67Zn", "quadrupole_coupling_size_MHz": 6.57, "highest_NQR_line_MHz": 1.97}}}, "ground_state": {"method": "r²SCAN", "program": "dft", "energy_above_hull_meV_per_atom": 37, "magnetic_order": "none"}, "notes_on_the_results": {"notes": ["By Löwdin's projections, Co's d orbitals hold 7.81 electrons, and dxy + dx²−y² − (dxz + dyz)/2 − dz² is +0.07, with z along the axis of Vzz. These counts move charge from anions to cations, so they compare only between sites with like neighbours, and to about 0.03 electron. A positive imbalance makes Vzz more positive, but uneven p orbitals, which aren't counted, often outweigh it.", "At Ta and Zn, a coarser mesh of k-points may change the gradient by up to a quarter, or by 0.04 × 10²¹ V/m² where it is small."]}, "run_times": {"this_property": ["r²SCAN single point with electric field gradients (12 atoms, 900 k-points): 12 s on 16 vCPUs (AMD EPYC).", "r²SCAN single point with electric field gradients (12 atoms, 448 k-points): 25 s on 4 vCPUs (AMD EPYC).", "r²SCAN single point (12 atoms, 448 k-points): 29 s on 4 vCPUs (AMD EPYC).", "Together these used 6.8 vCPU-minutes."]}}